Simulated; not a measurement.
{"formula": "WN", "space_group": "Pnma", "property": "optical response and colour of a metal", "method": {"name": "r²SCAN", "program": "dft", "known_error": "In our tests on 21 metals, its reflectance near 633 nm missed the measured one by 4 percentage points in the median, but by 19 to 28 in copper, TiN and AuAl₂, and in an earlier test by 38 in VN."}, "notes": ["The spectrum is that of independent particles, without local fields or spin–orbit coupling. The free electrons' damping isn't calculated, but taken as 0.1 eV. The transitions between bands are smeared by 0.1 eV, and their lifetimes, which would smooth peaks and dips, are left out.", "A reflectance is a flat surface's at normal incidence, and the colour is that of its mirror reflection in daylight. They and ε are means over polarisations. The film is free-standing and has that mean ε, and the sunlight is AM1.5G. The sphere is far smaller than the wavelength, and a value for a range is a mean over photon energy.", "The lowest plasmon is taken as the first energy at which ε₁ rises through zero with an ε₂ under 2, or under 5 if that zero is sharp. The strongest peak of energy loss can lie far higher. Over 8 eV ε₁ often grazes zero, so the plasmon can be many eV wide, and another zero could have counted. Its energy hasn't been tested against measurement."], "structure": {"cell": {"a": 5.71, "b": 2.851, "c": 4.993}, "sites": [["W", "4c", -0.0026, 0.25, 0.2249], ["N", "4c", 0.2693, 0.25, 0.9176]], "relaxed_in": "r²SCAN", "starting_structure": "a calculated one from the Open Quantum Materials Database"}, "values": {"unscreened_plasma_energy_of_free_electrons_eV": 6.09, "least_unscreened_plasma_energy_over_polarisations_eV": 4.1, "polarisation_of_plasmon_and_onset": "along b", "lowest_plasmon_eV": 16.15, "interband_onset_eV": null, "reflectance_percent": {"450 nm": 50, "550 nm": 55, "633 nm": 60, "650 nm": 60}, "permittivity_at_633_nm": {"ε1": -0.09, "ε2": 27}, "interband_ε2": {"0.5 eV": 25, "0.75 eV": 20, "1 eV": 22, "1.25 eV": 19, "1.5 eV": 27, "2 eV": 25, "3 eV": 17, "5 eV": 9.0}, "plasmonic_quality_−ε1/ε2_at_633_nm": 0.0, "colour_CIELAB": {"L*": 80, "a*": 2, "b*": 6, "C*": 6}, "sunlight_absorbed_by_an_opaque_piece_percent": 41, "daylight_through_a_10_nm_film_percent": 21, "width_of_hyperbolic_range_eV": 0.0, "absorption_of_a_small_sphere_in_water_um2_per_um3": {"400 to 700 nm": 12, "700 to 1350 nm": 4.6}, "mean_interband_ε2_from_800_to_2500_nm": 21}, "ground_state": {"method": "r²SCAN", "program": "dft", "energy_above_hull_meV_per_atom": 215, "magnetic_order": "none"}, "notes_on_the_results": {"notes": ["The free electrons' plasma energy is 6.09 eV (4.1 along a, 7.9 along b and 5.7 along c). The plasmon is given for light polarised along b, where the crystal conducts best. That polarisation's ε₁ first rises through zero at 3.46 eV, but with an ε₂ of 12 that is too damped to count as a plasmon. The lowest zero that is sharp, or has little loss, is the plasmon at 16.15 eV.", "Up to 8 eV, the mean ε₂ of the transitions between bands has a local peak of 29 at 1.6 eV. For light polarised along b, the ε₂ of the transitions between bands is already over 1 at 0.3 eV, the lowest energy that is looked at, so no onset is given. A clear window, in which it stays under 1 just above the plasmon, is looked for only where the plasmon lies under 5 eV.", "At 633 nm, by axis, ε is 8.3 + 22i along a, −15 + 24i along b and 6.6 + 35i along c. Depending on the polarisation, it reflects 51% along a, 70% along b and 60% along c, a contrast of 20 points by the unrounded values.", "The absorption of a small sphere of it in water has no strong, clear peak between 0.5 and 5 eV, but rises to 53 μm² per μm³ by 5 eV. The sphere's plasmon needs ε₁ near −3.5 and a small ε₂.", "From 3.61 eV to 6.58 eV, ε₁ is negative for one polarisation and positive for another, and that is the widest of several such stretches. But to count as hyperbolic it has to be larger in size than ε₂ in both, and no such range is 0.05 eV wide. Within that stretch it comes nearest at 4.99 eV, where ε is 4.4 + 10i along a, −3.1 + 8.1i along b and −3.9 + 9.0i along c.", "The remaining notes are on the crystal's structure and ground state.", "The crystal lies 215 meV per atom above another structure of this formula, one from OQMD in space group Pm-3m."]}, "run_times": {"this_property": ["r²SCAN single point with independent-particle optics (8 atoms, 720 k-points, 360-point k-mesh for the optics, 88 bands, k·p interpolation between the k-points): 72 s on 4 vCPUs (Intel Xeon)."]}}